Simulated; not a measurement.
{"formula": "YSc2Te", "space_group": "Cmcm", "property": "a calculation that gave no result", "of": {"calculation": "magnetocrystalline anisotropy", "settings": {"functional": "r2SCAN", "self-consistent": false}}, "method": {"name": "magnetocrystalline anisotropy, for the crystal as relaxed in r²SCAN+rVV10", "program": "dft"}, "caution": "The crystal's structure or ground state is in some doubt; see the notes after the results.", "structure": {"cell": {"a": 3.897, "b": 11.48, "c": 9.067}, "sites": [["Y", "4c", 0, 0.0524, 0.25], ["Sc", "8f", 0, 0.3621, 0.0386], ["Te", "4c", 0, 0.7668, 0.25]], "relaxed_in": "r²SCAN+rVV10", "starting_structure": "a calculated one from the Alexandria database"}, "ground_state": {"method": "r²SCAN+rVV10", "program": "dft", "energy_above_hull_meV_per_atom": 39, "magnetic_order": "ferromagnetic", "kind_of_order_is_decided_in_this_method": false}, "notes_on_the_results": {"notes": ["The anisotropy is not settled, since the spins' response to spin–orbit coupling could not be solved.", "The remaining notes are on the crystal's structure and ground state.", "The magnetic order is undecided, since the lowest states are too close to rank with confidence. DFT often gives a metal weak moments that the real one lacks, so this one's may not be real."]}, "run_times": {"this_calculation": ["r²SCAN single point with force-theorem magnetic anisotropy, stopped by an error (8 atoms, 192 k-points, spin-polarised): 24 s on 16 vCPUs (AMD EPYC)."]}}